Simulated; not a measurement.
{"material": "amorphous Ge₀.₉Ga₀.₁O₁.₉₅ on monolayer WSe₂", "family": "amorphous insulators on monolayer channels", "design": {"channel": "WSe2", "host": "Ge", "guest": "Ga", "share": 0.1, "nitrogen": 0}, "what": "one cell of amorphous Ge₀.₉Ga₀.₁O₁.₉₅", "formula": "Ga4Ge35O76", "method": "Quenched from the melt with the learned potential PET-MAD, which also gave the vibrations, and relaxed with its cell in r²SCAN (our DFT code). The gap with vibrations is from one snapshot, so its difference from the gap at rest is noisy. A gap is at Γ. It passes over one filled level for every 20 anions, and up to as many empty ones that are spread over fewer than ten atoms. The optical permittivity is from r²SCAN in VASP.", "check_against_measurements": {"summary": "This method failed its check, against 20 barriers for holes by photoemission on MoS₂ and WS₂ of one or more layers. A change of insulator was 1.31 eV off (root mean square), where 0.5 was allowed and predicting no change gives 1.28. The values were 1.0 eV off, and the worst, one each of TiO₂ and ZnO, 2.5 eV. Three changes of channel on silica were 0.95 eV off, against 0.57. Six conduction edges by internal photoemission were from 0.4 eV too low to 1.4 eV too high. These figures are from before hydrogen was tethered to the anions in the melt. The channel's gap, which the barrier for electrons subtracts, is unchecked, as are the density, the permittivity and the bonds.", "properties": {}}, "caveats": ["By our own rule, a cell is partly crystallised if its cations' strongest Bragg peak is over half a perfect crystal's. Glassy ones have 0.15 to 0.4 of it, and some lie between.", "The hybrid's gaps of these glasses can miss those of real films by about 2 eV either way. Silica's is 9.9 eV against a measured 8.9 (Afanas'ev and Stesmans, 2000)."], "quench_ps": 14.7, "partly_crystallised": false, "density_g_cm3": 3.569, "optical_permittivity_zz": 2.566, "gap_ev": {"r2scan": 3.691, "hse06": 4.906, "dielectric_dependent_pbe0": 7.158, "dielectric_dependent_pbe0_with_vibrations": 6.728}, "cations": {"Ga": {"anions_around": 4.0, "median_bond_angstrom": 1.804}, "Ge": {"anions_around": 4.0, "median_bond_angstrom": 1.75}}, "largest_force_left_ev_angstrom": 0.014, "structure_from_learned_potential": {"lattice_angstrom": [[12.312, 0.0, 0.0], [0.0, 12.312, 0.0], [0.0, 0.0, 12.312]], "sites_fractional": [["Ge", 0.9354, 0.3716, 0.5832], ["O", 0.6067, 0.1288, 0.8227], ["O", 0.7398, 0.5649, 0.5588], ["O", 0.5539, 0.5189, 0.1003], ["O", 0.3543, 0.7241, 0.3075], ["O", 0.3531, 0.4856, 0.5131], ["Ge", 0.8893, 0.7038, 0.9577], ["Ga", 0.4126, 0.4174, 0.8477], ["O", 0.4006, 0.3267, 0.3388], ["Ge", 0.0421, 0.9835, 0.3039], ["O", 0.0944, 0.4261, 0.1544], ["O", 0.0706, 0.0978, 0.3853], ["Ge", 0.2548, 0.9698, 0.9136], ["Ge", 0.1375, 0.7695, 0.0234], ["O", 0.2122, 0.8046, 0.1369], ["O", 0.9298, 0.6469, 0.8317], ["O", 0.9962, 0.7624, 0.0313], ["Ge", 0.1843, 0.1136, 0.131], ["O", 0.0446, 0.0476, 0.82], ["O", 0.5544, 0.5219, 0.4278], ["Ge", 0.6651, 0.8836, 0.4516], ["Ge", 0.0176, 0.1372, 0.5102], ["O", 0.4029, 0.6893, 0.0694], ["O", 0.2118, 0.2107, 0.7332], ["Ge", 0.5456, 0.6513, 0.0556], ["Ge", 0.1667, 0.5064, 0.2461], ["O", 0.2346, 0.0783, 0.003], ["O", 0.9041, 0.9816, 0.2735], ["O", 0.5906, 0.8146, 0.3513], ["O", 0.6405, 0.3259, 0.1248], ["O", 0.4601, 0.8936, 0.172], ["O", 0.3926, 0.9357, 0.928], ["O", 0.2509, 0.0006, 0.7743], ["O", 0.2857, 0.5316, 0.172], ["Ge", 0.6683, 0.7684, 0.8578], ["Ge", 0.0085, 0.3135, 0.1674], ["O", 0.6208, 0.7292, 0.1449], ["O", 0.7928, 0.8003, 0.9159], ["O", 0.8753, 0.1174, 0.4994], ["Ge", 0.3072, 0.3794, 0.4306], ["Ge", 0.6946, 0.5202, 0.4313], ["O", 0.956, 0.293, 0.2997], ["Ge", 0.4015, 0.2446, 0.2224], ["O", 0.164, 0.8628, 0.9212], ["O", 0.0864, 0.8606, 0.3584], ["O", 0.6777, 0.7174, 0.7247], ["Ge", 0.5501, 0.1269, 0.6947], ["Ga", 0.8458, 0.6216, 0.1901], ["O", 0.6512, 0.1398, 0.5947], ["O", 0.1992, 0.7033, 0.4723], ["Ga", 0.4552, 0.8538, 0.5963], ["Ge", 0.8797, 0.4061, 0.342], ["Ge", 0.1475, 0.0838, 0.726], ["Ge", 0.2998, 0.5852, 0.042], ["O", 0.8819, 0.7497, 0.2541], ["Ge", 0.0893, 0.7204, 0.3843], ["O", 0.6264, 0.1156, 0.0392], ["O", 0.7473, 0.5054, 0.7751], ["Ge", 0.7902, 0.1671, 0.6033], ["Ge", 0.8501, 0.7246, 0.3899], ["Ge", 0.327, 0.7579, 0.4394], ["O", 0.5956, 0.887, 0.5704], ["Ge", 0.3181, 0.2748, 0.6642], ["O", 0.122, 0.0007, 0.1885], ["O", 0.1016, 0.6299, 0.2733], ["O", 0.7402, 0.3964, 0.3779], ["O", 0.5168, 0.1621, 0.2352], ["O", 0.5365, 0.5377, 0.662], ["O", 0.8994, 0.4937, 0.2349], ["O", 0.3666, 0.5066, 0.9511], ["O", 0.4122, 0.3258, 0.1057], ["O", 0.3316, 0.3987, 0.7324], ["O", 0.0821, 0.2077, 0.1105], ["O", 0.4534, 0.2276, 0.6711], ["O", 0.8199, 0.6195, 0.0477], ["O", 0.183, 0.6387, 0.9848], ["Ge", 0.7695, 0.0211, 0.2761], ["O", 0.603, 0.8934, 0.8629], ["O", 0.5875, 0.6676, 0.9221], ["Ge", 0.5876, 0.8515, 0.2134], ["O", 0.914, 0.4512, 0.9174], ["O", 0.755, 0.6198, 0.3478], ["O", 0.2843, 0.1658, 0.2177], ["O", 0.4728, 0.0069, 0.7021], ["O", 0.8914, 0.3099, 0.0882], ["O", 0.8423, 0.1018, 0.7169], ["O", 0.0338, 0.2694, 0.5634], ["O", 0.8238, 0.0684, 0.9297], ["O", 0.6942, 0.9405, 0.1845], ["O", 0.7032, 0.0109, 0.4014], ["O", 0.0925, 0.0547, 0.5992], ["O", 0.3527, 0.885, 0.4943], ["O", 0.9658, 0.4607, 0.689], ["Ge", 0.7017, 0.1455, 0.9243], ["Ge", 0.5323, 0.3861, 0.0545], ["O", 0.4296, 0.6953, 0.527], ["O", 0.4288, 0.8033, 0.7328], ["O", 0.7522, 0.1554, 0.2331], ["O", 0.1925, 0.429, 0.3629], ["Ge", 0.9205, 0.1122, 0.8342], ["O", 0.53, 0.3641, 0.9136], ["Ge", 0.471, 0.9106, 0.8129], ["Ge", 0.6353, 0.1887, 0.1608], ["Ge", 0.4697, 0.5589, 0.5359], ["Ga", 0.3516, 0.7951, 0.1792], ["O", 0.789, 0.8159, 0.4759], ["O", 0.9703, 0.686, 0.4545], ["O", 0.2757, 0.2807, 0.5282], ["O", 0.9357, 0.4504, 0.4655], ["Ge", 0.6724, 0.5822, 0.6832], ["O", 0.7459, 0.2814, 0.9136], ["O", 0.9642, 0.2432, 0.8665], ["Ge", 0.8776, 0.3203, 0.9493], ["Ge", 0.8891, 0.5158, 0.7952], ["O", 0.809, 0.3088, 0.6094]]}, "structure_after_r2scan": {"lattice_angstrom": [[12.118, -0.171, -0.089], [-0.171, 12.59, -0.178], [-0.089, -0.178, 12.317]], "sites_fractional": [["Ge", 0.9391, 0.3667, 0.5877], ["O", 0.5906, 0.1314, 0.8248], ["O", 0.7453, 0.5768, 0.5525], ["O", 0.5585, 0.5232, 0.0992], ["O", 0.3614, 0.7225, 0.3036], ["O", 0.3508, 0.4868, 0.5186], ["Ge", 0.8893, 0.6997, 0.9635], ["Ga", 0.4082, 0.4103, 0.8561], ["O", 0.3972, 0.332, 0.3457], ["Ge", 0.0437, 0.981, 0.3067], ["O", 0.0976, 0.416, 0.1524], ["O", 0.0745, 0.0934, 0.3921], ["Ge", 0.2536, 0.9678, 0.9151], ["Ge", 0.1396, 0.769, 0.0255], ["O", 0.2151, 0.8103, 0.1392], ["O", 0.9337, 0.6442, 0.8379], ["O", 0.9969, 0.7651, 0.0363], ["Ge", 0.1795, 0.1118, 0.1328], ["O", 0.0382, 0.0523, 0.8288], ["O", 0.5532, 0.5237, 0.4225], ["Ge", 0.6708, 0.8854, 0.447], ["Ge", 0.0161, 0.135, 0.514], ["O", 0.4036, 0.6857, 0.0691], ["O", 0.208, 0.2064, 0.7339], ["Ge", 0.5472, 0.6503, 0.0513], ["Ge", 0.165, 0.5052, 0.2449], ["O", 0.2325, 0.0739, 0.0067], ["O", 0.9039, 0.9846, 0.2734], ["O", 0.5993, 0.8133, 0.3429], ["O", 0.6444, 0.3316, 0.1341], ["O", 0.4644, 0.8925, 0.1688], ["O", 0.3948, 0.9408, 0.926], ["O", 0.2438, 0.9996, 0.7775], ["O", 0.2859, 0.5306, 0.1721], ["Ge", 0.6681, 0.7665, 0.8594], ["Ge", 0.0062, 0.3073, 0.166], ["O", 0.6275, 0.7348, 0.1344], ["O", 0.7932, 0.7938, 0.9259], ["O", 0.8712, 0.1199, 0.4959], ["Ge", 0.3002, 0.3825, 0.4343], ["Ge", 0.6958, 0.5252, 0.4262], ["O", 0.9533, 0.2934, 0.2979], ["Ge", 0.3993, 0.2521, 0.2275], ["O", 0.169, 0.8551, 0.9208], ["O", 0.0843, 0.8596, 0.3569], ["O", 0.6864, 0.7187, 0.7258], ["Ge", 0.5433, 0.1217, 0.6916], ["Ga", 0.8533, 0.6151, 0.1926], ["O", 0.6457, 0.1388, 0.5943], ["O", 0.2024, 0.7062, 0.4653], ["Ga", 0.4631, 0.8557, 0.5975], ["Ge", 0.8841, 0.4065, 0.3449], ["Ge", 0.1407, 0.0813, 0.7323], ["Ge", 0.2961, 0.5827, 0.0434], ["O", 0.8908, 0.7456, 0.2518], ["Ge", 0.0901, 0.7214, 0.3777], ["O", 0.6188, 0.1264, 0.0416], ["O", 0.7502, 0.5068, 0.7661], ["Ge", 0.7875, 0.1662, 0.6023], ["Ge", 0.8525, 0.7274, 0.3861], ["Ge", 0.3343, 0.7572, 0.4356], ["O", 0.6066, 0.8828, 0.5682], ["Ge", 0.3127, 0.2688, 0.6608], ["O", 0.1246, 0.9995, 0.1928], ["O", 0.1031, 0.6286, 0.2668], ["O", 0.7414, 0.4024, 0.3769], ["O", 0.5149, 0.1726, 0.2397], ["O", 0.541, 0.5423, 0.6559], ["O", 0.9089, 0.4943, 0.2426], ["O", 0.3564, 0.5071, 0.9464], ["O", 0.4117, 0.3329, 0.1143], ["O", 0.3378, 0.3882, 0.7328], ["O", 0.0712, 0.1967, 0.112], ["O", 0.4419, 0.2094, 0.6564], ["O", 0.8232, 0.6122, 0.0503], ["O", 0.1779, 0.6379, 0.9913], ["Ge", 0.7696, 0.027, 0.2761], ["O", 0.6065, 0.8901, 0.8661], ["O", 0.583, 0.6656, 0.9162], ["Ge", 0.594, 0.8523, 0.207], ["O", 0.9115, 0.4515, 0.9179], ["O", 0.7548, 0.6219, 0.3415], ["O", 0.2784, 0.175, 0.2186], ["O", 0.4754, 0.9962, 0.699], ["O", 0.8882, 0.3087, 0.0841], ["O", 0.8393, 0.0984, 0.7119], ["O", 0.0353, 0.2651, 0.57], ["O", 0.8125, 0.0766, 0.9274], ["O", 0.697, 0.9462, 0.1792], ["O", 0.7, 0.0127, 0.3988], ["O", 0.0804, 0.0514, 0.6058], ["O", 0.3629, 0.8829, 0.4912], ["O", 0.9722, 0.4577, 0.6937], ["Ge", 0.6912, 0.1524, 0.9248], ["Ge", 0.5352, 0.3888, 0.0635], ["O", 0.4348, 0.6954, 0.5231], ["O", 0.4324, 0.8005, 0.7304], ["O", 0.7523, 0.1588, 0.2377], ["O", 0.1881, 0.4337, 0.3632], ["Ge", 0.9128, 0.1153, 0.8338], ["O", 0.5262, 0.3618, 0.9233], ["Ge", 0.4731, 0.9074, 0.8138], ["Ge", 0.6351, 0.1963, 0.1658], ["Ge", 0.4707, 0.5622, 0.5321], ["Ga", 0.3559, 0.7934, 0.1789], ["O", 0.7996, 0.8263, 0.4665], ["O", 0.9722, 0.6849, 0.4507], ["O", 0.2653, 0.2845, 0.5272], ["O", 0.9429, 0.4428, 0.4718], ["Ge", 0.679, 0.5872, 0.6782], ["O", 0.7378, 0.2848, 0.911], ["O", 0.9575, 0.2468, 0.8606], ["Ge", 0.8738, 0.323, 0.9456], ["Ge", 0.8931, 0.515, 0.7964], ["O", 0.8093, 0.3051, 0.6132]]}, "run_times": ["r²SCAN and HSE06 on the channel in our DFT code, 2 runs (3 to 12 atoms): 24 to 45 s each on 16 vCPUs (AMD EPYC, Intel Xeon).", "melt, quench and vibrations of the glass with PET-MAD, 6 runs (115 atoms): 2,161 to 2,364 s each on 4 vCPUs (AMD EPYC).", "r²SCAN relaxation of the glass in our DFT code, 6 runs (115 atoms): 174 to 769 s each on 16 vCPUs (AMD EPYC, Intel Xeon).", "levels of the glass in our DFT code, once with HSE06 and twice with dielectric-dependent PBE0, 6 runs (115 atoms): 509 to 985 s each on 16 vCPUs (AMD EPYC, Intel Xeon).", "melt and quench of the film with PET-MAD, 16 runs (142 atoms): 1,406 to 2,376 s each on 4 vCPUs (AMD EPYC, Intel Xeon).", "relaxation of the sheet on the film with PET-MAD and D3, 16 runs (178 atoms): 425 to 786 s each on 4 vCPUs (AMD EPYC).", "r²SCAN+rVV10 relaxation of the stack in our DFT code, 16 runs (178 atoms): 83 to 462 s each on 16 vCPUs (AMD EPYC, Intel Xeon)."]}